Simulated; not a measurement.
{"formula": "MgZn2WN4", "space_group": "I-42m", "property": "effective masses", "method": {"name": "r²SCAN without spin–orbit coupling or phonons, as the bare bands' conductivity masses, averaged over each edge's carriers at 300 K", "program": "The DFT code and BoltzTraP2 26.3.1", "known_error": "In our tests against HSE06 with spin–orbit coupling, r²SCAN's mean masses were 8% off for the electrons of 12 semiconductors and 13% off for the holes of nine, which were mostly too light."}, "notes": ["A carrier's mass is the harmonic mean over directions.", "The distance to the next band is the least at one k-point, among the states within 0.1 eV of the edge.", "Spin–orbit coupling on its heavy atoms can change the masses markedly.", "Coordinates of k are in the reciprocal axes of the conventional cell.", "The remaining notes are on the crystal's structure and ground state.", "The gap in r²SCAN is typically 20 to 30% too narrow, by our tests."], "values": {"electron_mass_mₑ": 0.71, "electron_masses_by_direction_mₑ": {"in the ab plane": 1.1, "along c": 0.42}, "electron_density_of_states_mass_mₑ": 0.75, "effective_density_of_conduction_states_at_300_K_per_cm3": 1.6e+19, "conduction_bottom_at": "zone-boundary point k = (0, 0, 1)", "distance_to_the_next_conduction_band_eV": 0.56, "hole_mass_mₑ": 1.3, "hole_masses_by_direction_mₑ": {"in the ab plane": 1.2, "along c": 1.3}, "hole_density_of_states_mass_mₑ": 2.3, "effective_density_of_valence_states_at_300_K_per_cm3": 9e+19, "valence_top_at": "zone-boundary point k = (0, 0, 1)", "distance_to_the_next_valence_band_eV": 0.0}, "structure": {"cell": {"a": 4.699, "c": 8.965}, "sites": [["Mg", "2a", 0, 0, 0], ["Zn", "4d", 0, 0.5, 0.25], ["W", "2b", 0, 0, 0.5], ["N", "8i", 0.2305, 0.2305, 0.3804]], "relaxed_in": "r²SCAN", "starting_structure": "a calculated one from the Alexandria database"}, "ground_state": {"method": "r²SCAN", "program": "dft", "energy_above_hull_meV_per_atom": 10, "magnetic_order": "none"}, "notes_on_the_results": {"notes": ["Two bands meet at the valence top."]}, "run_times": {"this_property": ["r²SCAN single point with band energies, 4 runs (8 atoms, 5×5×5 k-mesh): from 11 s (bands at 66 k-points) to 18 s (bands at 247 k-points) on 4 vCPUs (AMD EPYC), summing to 58 s.", "r²SCAN single point with band energies, 2 runs (8 atoms, 5×5×5 k-mesh, bands at 320 k-points): 6 to 8 s each on 16 vCPUs (AMD EPYC).", "BoltzTraP2, band interpolation and Boltzmann transport (8 atoms, 4 bands, 661 irreducible k-points): 40 s on 4 vCPUs (Intel Xeon).", "Together these used 10 vCPU-minutes."]}}